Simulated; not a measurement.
{"formula": "Mg8Pt2In", "space_group": "C2/m", "property": "Bader charges", "method": {"name": "r²SCAN, with Bader's analysis of the density", "program": "our DFT code", "known_error": "In our tests on over 100 crystals, our DFT code's and VASP's mean charges of an element differed by 0.01 e in the median, and by about 0.3 e at most, in perchlorates, where our DFT code's match a calculation with all the electrons."}, "notes": ["Sites are numbered by element in the order of the structure's list, and are given only where an element's atoms differ by 0.05 e or more.", "A Bader charge is not an oxidation state: in a salt it's usually smaller, and in an alloy it also counts how the atoms share the space.", "Our own script averages the atoms' charges, and gives any maximum of the density on a bond between two like atoms of a non-metal or metalloid to those atoms.", "Electrons between the atoms, as in an electride, count as an atom's unless the density has a maximum there.", "The values leave out spin–orbit coupling."], "caution": "The crystal's structure or ground state is in some doubt; see the notes after the results.", "values": {"mean_charges_e": {"Mg": 1.46, "Pt": -4.34, "In": -2.97}, "charges_of_unlike_sites_e": {"Mg1": 1.44, "Mg2": 1.49, "Mg3": 1.48, "Mg4": 1.42}, "mean_basin_volumes_Å3": {"Mg": 7.6, "Pt": 52.4, "In": 52.5}}, "structure": {"cell": {"a": 15.517, "b": 4.47, "c": 6.91, "beta": 114.52}, "sites": [["Mg", "4i", 0.1093, 0, 0.4641], ["Mg", "4i", 0.1782, 0, 0.9318], ["Mg", "4i", 0.3136, 0, 0.7213], ["Mg", "4i", 0.4722, 0, 0.2591], ["Pt", "4i", 0.3166, 0, 0.3269], ["In", "2a", 0, 0, 0]], "relaxed_in": "r²SCAN", "starting_structure": "a calculated one from the Alexandria database"}, "ground_state": {"method": "r²SCAN", "program": "our DFT code", "energy_above_hull_meV_per_atom": 20, "magnetic_order": "none"}, "notes_on_the_results": {"notes": ["The remaining notes are on the crystal's structure and ground state.", "The crystal's relaxation moved far from the starting structure.", "The crystal's relaxation began in space group P1 with 11 atoms in the primitive cell, and ended within 0.03 Å of the higher symmetry of space group C2/m."]}, "run_times": {"this_property": ["Our DFT code, r²SCAN single point with Bader charges (11 atoms, 432 k-points): 42 s on 16 vCPUs (Intel Xeon)."]}}